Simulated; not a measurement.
{"formula": "Y2NiTe", "space_group": "Cmcm", "property": "plasma frequency and Fermi velocity", "method": {"name": "r²SCAN", "program": "The DFT code and BoltzTraP2 26.3.1", "known_error": "In our tests on 28 metals, its plasma frequencies missed the measured ones by 13% in the median and were mostly too high, most of all in the magnets Fe and FeSn, at 1.7 and 2.6 times the measured."}, "notes": ["BoltzTraP2 interpolated the bands from 238 irreducible k-points. The sums over the Fermi surface are at 300 K, without spin–orbit coupling. The plasma frequency is Drude's, unscreened. All electrons are taken to have one mean free path λ, which isn't calculated. Correlations that make electrons heavier are left out."], "values": {"plasma_frequency_eV": 2.34, "rms_fermi_velocity_1e5_m_per_s": 3.02, "resistivity_times_mean_free_path_1e-16_ohm_m2": 28.6, "lowest_plasma_frequency_eV": 1.03, "highest_plasma_frequency_eV": 2.93, "resistivity_times_mean_free_path_along_best_axis_1e-16_ohm_m2": 18.2, "resistivity_times_mean_free_path_along_worst_axis_1e-16_ohm_m2": 132}, "structure": {"cell": {"a": 4.066, "b": 22.39, "c": 4.374}, "sites": [["Y", "4c", 0, 0.0548, 0.25], ["Y", "4c", 0, 0.3445, 0.25], ["Ni", "4c", 0, 0.4683, 0.25], ["Te", "4c", 0, 0.1936, 0.25]], "relaxed_in": "r²SCAN", "starting_structure": "a calculated one from the Alexandria database"}, "ground_state": {"method": "r²SCAN", "program": "dft", "energy_above_hull_meV_per_atom": 76, "magnetic_order": "none"}, "notes_on_the_results": {"notes": ["The plasma frequency is 2.93 eV along a, 2.60 along c and 1.03 along b, with a root mean square of 2.34. On their own k-mesh, these sums have 0.57 states per eV and atom at the Fermi level.", "The resistivity times λ is 18.2 × 10⁻¹⁶ Ω m² along a, 23.6 along c and 132 along b, with a harmonic mean of 28.6."]}, "run_times": {"this_property": ["r²SCAN single point with band energies (8 atoms, 240 k-points, bands at 85 k-points): 22 s on 4 vCPUs (AMD EPYC).", "r²SCAN single point with band energies, 2 runs (8 atoms, 240 k-points): 14 s (bands at 238 k-points) and 18 s (bands at 320 k-points) on 16 vCPUs (AMD EPYC).", "BoltzTraP2, band interpolation and Boltzmann transport, 2 runs (8 atoms, 4 bands): 3 s (85 irreducible k-points) and 3 s (238 irreducible k-points) on 4 vCPUs (AMD EPYC).", "Together these used 10 vCPU-minutes."]}}